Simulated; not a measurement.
{"formula": "La2MnAgC", "space_group": "P4/mmm", "property": "Bader charges", "method": {"name": "r²SCAN, with Bader's analysis of the density", "program": "our DFT code", "known_error": "In our tests on over 100 crystals, our DFT code's and VASP's mean charges of an element differed by 0.01 e in the median, and by about 0.3 e at most, in perchlorates, where our DFT code's match a calculation with all the electrons."}, "notes": ["A Bader charge is not an oxidation state: in a salt it's usually smaller, and in an alloy it also counts how the atoms share the space.", "Our own script averages the atoms' charges, and gives any maximum of the density on a bond between two like atoms of a non-metal or metalloid to those atoms.", "Electrons between the atoms, as in an electride, count as an atom's unless the density has a maximum there.", "The remaining notes are on the crystal's structure and ground state.", "r²SCAN can give a metal moments that are too large, or that the real one lacks, and can choose the wrong order."], "values": {"mean_charges_e": {"La": 1.44, "Mn": 0.26, "Ag": -1.27, "C": -1.87}, "mean_basin_volumes_Å3": {"La": 23.4, "Mn": 18.9, "Ag": 31.6, "C": 15.8}}, "structure": {"cell": {"a": 5.357, "c": 3.947}, "sites": [["La", "2e", 0, 0.5, 0.5], ["Mn", "1a", 0, 0, 0], ["Ag", "1c", 0.5, 0.5, 0], ["C", "1b", 0, 0, 0.5]], "relaxed_in": "r²SCAN", "starting_structure": "a calculated one from the Alexandria database"}, "ground_state": {"method": "r²SCAN", "program": "our DFT code", "energy_above_hull_meV_per_atom": 7, "magnetic_order": "antiferromagnetic"}, "run_times": {"this_property": ["Our DFT code, r²SCAN single point with Bader charges (10 atoms, 392 k-points, spin-polarised): 20 s on 16 vCPUs (AMD EPYC)."]}}